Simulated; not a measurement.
{"formula": "LaPd2Si2", "space_group": "I4/mmm", "property": "electric field gradients and quadrupole couplings", "method": {"name": "r²SCAN", "program": "dft", "known_error": "In our tests on 74 crystals, 83 quadrupole couplings of various elements lay typically 10% from the measured ones, and within 25% four times in five, though small ones can be far off."}, "notes": ["The gradients are for atoms at rest. Vzz is the tensor's principal value of largest size. A coupling is the size of eQVzz/h, for the isotope's tabulated quadrupole moment Q (Stone, IAEA, INDC(NDS)-0833, 2021)."], "caution": "Some of these results are doubtful; see the notes after them.", "structure": {"cell": {"a": 4.297, "c": 9.902}, "sites": [["La", "2a", 0, 0, 0], ["Pd", "4d", 0, 0.5, 0.25], ["Si", "4e", 0, 0, 0.3785]], "relaxed_in": "r²SCAN", "starting_structure": "a calculated one from the Materials Project"}, "values": {"sites": {"La": {"Vzz_1e21_V_per_m2": 0.02}, "Pd": {"Vzz_1e21_V_per_m2": null}, "Si": {"Vzz_1e21_V_per_m2": 1.63, "asymmetry": 0.0}}}, "ground_state": {"method": "r²SCAN", "program": "dft", "energy_above_hull_meV_per_atom": 0, "magnetic_order": "none"}, "notes_on_the_results": {"notes": ["In 10²¹ V/m², Vzz comes out as +1.74 (asymmetry 0.00) at Pd. That isn't given as a value, since it's what is left of large parts that cancel, on which our codes have disagreed.", "At La, a coarser mesh of k-points changes the gradient by 152%.", "At Si, a coarser mesh of k-points may change the gradient by up to a quarter, or by 0.04 × 10²¹ V/m² where it is small.", "At La the asymmetry comes out as 0.00, with Vzz along c, and 139La's coupling and highest NQR line as 0.082 and 0.017 MHz. Only Vzz is given as a value, and it shows only that the gradient is near zero, since in a metal so small a one may be mostly the k-mesh's noise.", "The remaining notes are on the crystal's structure and ground state.", "Learned potentials relaxed some other structures of this formula and put them higher, and DFT didn't calculate them, so one may still be lower."]}, "run_times": {"this_property": ["r²SCAN single point with electric field gradients, 2 runs (5 atoms): 8 s (2,025 k-points) and 14 s (4,500 k-points) on 4 vCPUs (AMD EPYC)."]}}